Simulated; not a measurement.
{"formula": "Y3RuO6", "space_group": "R-3", "property": "Mössbauer parameters", "of": {"nucleus": "99Ru"}, "method": {"name": "r²SCAN", "program": "dft", "known_error": "In our tests its isomer shifts missed 11 measured ones by 0.06 mm/s on average, of a range of 1.9."}, "notes": ["The parameters are for atoms at rest. Velocities are for the γ ray of 89.4 keV. The coupling is eQVzz, for the excited level's tabulated quadrupole moment Q of +231 mb (Stone, IAEA, INDC(NDS)-0833, 2021). A site's number counts its element's sites in the structure's order.", "The hyperfine field rests on the calculated magnetic order, leaves out its orbital and dipolar parts, which can be as large, and isn't given as a value. In our tests on two oxides, with parallel spins, it was 0.9 and 2.9 times the measured one.", "The isomer shift is against Ru metal, from the density at the nucleus by a straight line that is fitted to the measured shifts of 11 sites. Four of those are complex ions, which we calculated in salts of our own choice. We haven't compared this nucleus's calculated couplings with measured ones.", "The gradients are those of the magnetic state, whose order, uneven filling of the orbitals or slight distortion can give a site a gradient or an asymmetry that the structure's symmetry forbids.", "The gradient at Ru depends on how its open d shell is filled, which spin–orbit coupling, left out here, can change. In our tests on four salts of Fe with nearly degenerate d orbitals, the splittings were mostly 1.6 to 3 times too large.", "The remaining notes are on the crystal's structure and ground state.", "r²SCAN can choose the wrong magnetic order, or give one to a crystal that really has none."], "caution": "The crystal's structure or ground state is in some doubt; see the notes after the results.", "structure": {"cell": {"a": 9.752, "c": 9.482}, "sites": [["Y", "18f", 0.0478, 0.2676, 0.1671], ["Ru", "3a", 0, 0, 0], ["Ru", "3b", 0, 0, 0.5], ["O", "18f", 0.032, 0.209, 0.9034], ["O", "18f", 0.0433, 0.2003, 0.3961]], "relaxed_in": "r²SCAN", "starting_structure": "a calculated one from the Alexandria database"}, "values": {"sites": {"Ru1": {"isomer_shift_mm_per_s": -0.63, "quadrupole_coupling_mm_per_s": -0.49, "Vzz_1e21_V_per_m2": -6.35, "asymmetry": 0, "Vzz_axis": "along c", "contact_hyperfine_field_T": null}, "Ru2": {"isomer_shift_mm_per_s": -0.32, "quadrupole_coupling_mm_per_s": -1.54, "Vzz_1e21_V_per_m2": -19.8, "asymmetry": 0, "Vzz_axis": "along c", "contact_hyperfine_field_T": null}}, "mean_isomer_shift_mm_per_s": -0.47}, "ground_state": {"method": "r²SCAN", "program": "dft", "energy_above_hull_meV_per_atom": 61, "magnetic_order": "ferromagnetic", "kind_of_order_is_decided_in_this_method": false}, "notes_on_the_results": {"notes": ["At Ru1 the calculation gives a contact hyperfine field of −0.3 T, counted as positive along the crystal's net spin moment.", "At Ru2 the calculation gives a contact hyperfine field of −41.8 T, counted as positive along the crystal's net spin moment.", "By Löwdin's projections, Ru1's d orbitals hold 6.86 electrons, and dxy + dx²−y² − (dxz + dyz)/2 − dz² is −0.55, with z along the axis of Vzz; Ru2's d orbitals hold 6.15 electrons, and dxy + dx²−y² − (dxz + dyz)/2 − dz² is −0.76, with z along the axis of Vzz. These counts move charge from anions to cations, so they compare only between sites with like neighbours, and to about 0.03 electron. A positive imbalance makes Vzz more positive, but uneven p orbitals, which aren't counted, often outweigh it.", "The remaining notes are on the crystal's structure and ground state.", "The magnetic order is undecided, since the lowest states are too close to rank with confidence.", "The gap depends on the order: in r²SCAN and on the same k-points, another state, with opposed spins and no net moment, has a gap that is 0.08 eV wider.", "Without a U, the gap in r²SCAN of a compound with moments on an open d shell can be several times too narrow.", "The ground state leaves out spin–orbit coupling, which is strong on Ru, and can change or remove the moments, and with them the order and any gap."]}, "run_times": {"this_property": ["r²SCAN single point with electric field gradients (20 atoms, 160 k-points, spin-polarised): 17 s on 16 vCPUs (AMD EPYC).", "r²SCAN single point (20 atoms, 160 k-points, spin-polarised): 22 s on 16 vCPUs (AMD EPYC).", "Together these used 10 vCPU-minutes."]}}